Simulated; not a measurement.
{"formula": "Tl3Mg2MnCl9", "space_group": "P-3m1", "property": "relaxed structure and formation energy", "method": {"name": "r²SCAN+U+rVV10 (U = 1.7 eV on Mn)", "program": "our DFT code", "known_error": "On oxides and halides with a U in our tests, it missed measured formation enthalpies by 0.03 eV per atom and volumes by 2% on average. Its competing phases and elements may have used any of our builds. Put on one zero, their energies agreed within 0.13 meV per atom in nine of ten, but about one magnetic run in fifty ended in another state."}, "notes": ["A learned potential took the relaxation's first steps, and DFT finished it. No distortion of lower symmetry was looked for, except any that an order of spins or orbitals brings, so the crystal may be unstable against one.", "The values with spin–orbit coupling rest on a further run, with no atom moved and the spins started along c. All the others leave it out. In our tests on six compounds, our DFT code and VASP differed by 0.01 eV per atom on average in the coupling's effect on the formation energy.", "The hull is built from a list of measured and predicted phases of these elements, in the same method. Most of those were relaxed by a learned potential and then loosely by DFT, which in a few left the potential's cell as it was.", "The energies of the metals with a U, and of O₂, F₂ and Cl₂, each have a shift that is fitted to measured formation enthalpies.", "A label such as Tl1 counts that element's sites, in the structure's order.", "The formation energy is relative to hcp Tl, hcp Mg, Mn's fitted energy and Cl₂'s fitted energy.", "Our list of phases has no other structure of this formula, so none was compared.", "Its gap is called direct or indirect in the zone of the magnetic cell, which is twice as large as the crystal's primitive cell and folds its bands.", "In our tests on five chlorides and bromides, the gap in r²SCAN with a U was up to 1.5 eV too narrow.", "With spin–orbit coupling a gap in r²SCAN+U+rVV10 is usually too narrow, so it needn't be nearer the real one than the gap without.", "r²SCAN+U+rVV10 can choose the wrong magnetic order, or give one to a crystal that really has none."], "caution": "Some of these results are doubtful; see the notes after them.", "structure": {"cell": {"a": 7.014, "c": 8.591}, "sites": [["Tl", "1a", 0, 0, 0], ["Tl", "2d", "1/3", "2/3", 0.3347], ["Mg", "2d", "1/3", "2/3", 0.8356], ["Mn", "1b", 0, 0, 0.5], ["Cl", "3e", 0.5, 0, 0], ["Cl", "6i", 0.1679, 0.8321, 0.6684]], "relaxed_in": "r²SCAN+U+rVV10 (U = 1.7 eV on Mn)", "before_relaxation": {"source": "a calculated one from the Alexandria database", "space_group": "P-3m1", "cell": {"a": 7.121, "c": 8.722}, "sites": [["Tl", "1a", 0, 0, 0], ["Tl", "2d", "1/3", "2/3", 0.336], ["Mg", "2d", "1/3", "2/3", 0.835], ["Mn", "1b", 0, 0, 0.5], ["Cl", "3e", 0.5, 0, 0], ["Cl", "6i", 0.1671, 0.8329, 0.6672]]}}, "values": {"formation_energy_eV_per_atom": -1.666, "energy_above_hull_meV_per_atom": 16, "band_gap_eV": 4.19, "gap_is_direct": false, "least_direct_gap_eV": 4.24, "density_g_per_cm3": 4.7, "volume_Å3_per_atom": 24.4, "magnetic_order": "antiferromagnetic", "kind_of_order_is_decided_in_this_method": true, "net_moment_μB_per_formula_unit": 0.0, "formation_energy_with_spin_orbit_eV_per_atom": -1.626, "band_gap_with_spin_orbit_eV": 3.87, "dimensions_of_bonding": 3, "is_polar": false, "nearest_neighbours_Å": {"Mg–Cl": 2.47, "Mn–Cl": 2.5, "Tl–Cl": 3.5}, "neighbours": {"Tl1": "12 Cl (6 at 3.50 and 6 at 3.51 Å) [TlCl₁₂ cuboctahedron]", "Tl2": "12 Cl (3 at 3.50, 6 at 3.51 and 3 at 3.52 Å) [TlCl₁₂ cuboctahedron]", "Mg": "6 Cl at 2.47 Å [MgCl₆ octahedron]", "Mn": "6 Cl at 2.50 Å [MnCl₆ octahedron]", "Cl1": "2 Mg at 2.47 Å (180° apart) and 4 Tl (2 at 3.51 and 2 at 3.52 Å)", "Cl2": "1 Mg at 2.47 Å, 1 Mn at 2.50 Å and 4 Tl (2 at 3.50 and 2 at 3.51 Å)"}, "lowest_mixture_of_other_formulas": [{"formula": "TlMgCl3", "space_group": "Pnma", "share_of_atoms": 0.667, "formation_energy_eV_per_atom": -1.783, "structure_is_from": "OQMD"}, {"formula": "TlMnCl3", "space_group": "Pnma", "share_of_atoms": 0.333, "formation_energy_eV_per_atom": -1.48, "structure_is_from": "the Materials Project"}], "energy_above_that_mixture_meV_per_atom": 16}, "notes_on_the_results": {"notes": ["Through its 12 Cl, Tl1 shares faces with 6 Tl, 6 Mg and 2 Mn, and corners with 12 Tl. Through its 12 Cl, Tl2 shares faces with 6 Tl, 5 Mg and 3 Mn, and corners with 12 Tl. Through its 6 Cl, Mg shares faces with 8 Tl, and corners with 3 Mg (Mg–Cl–Mg 180°) and 3 Mn. Through its 6 Cl, Mn shares faces with 8 Tl, and corners with 6 Mg.", "The spins lie 7.0 Å or more apart and hardly couple, so they would be paramagnetic at all but the lowest temperatures.", "Occupations of the d shells' natural orbitals, out of 1 for each spin, with U = 1.7 eV on Mn: Mn, majority 1.00 × 3, 0.99 × 2 and minority 0.09 × 2, 0.03 × 3.", "Its band edges weren't searched for again with spin–orbit coupling, so its gap with that may be too wide."]}, "run_times": {"relaxation_and_ground_state": ["The learned potential PET-OMat, first guess at the structure, which DFT may not use (15 atoms): 12 s on 4 vCPUs (AMD EPYC).", "Our DFT code, r²SCAN+U+rVV10 single point, 5 runs (spin-polarised): from 10 s (15 atoms, 18 k-points, light settings) to 30 s (30 atoms, 9 k-points, light settings) on 4 vCPUs (Intel Xeon), summing to 92 s.", "Our DFT code, r²SCAN+U+rVV10 single point, 2 runs (30 atoms, spin-polarised, light settings): 5 s (18 k-points) and 8 s (24 k-points) on 16 vCPUs (AMD EPYC).", "Our DFT code, r²SCAN+U+rVV10 relaxation, 4 runs (spin-polarised): from 6 s (15 atoms, 36 k-points, 5 steps) to 52 s (30 atoms, 72 k-points, 2 steps) on 16 vCPUs, summing to 89 s.", "Our DFT code, r²SCAN+U+rVV10 single point with band energies, 3 runs (30 atoms, spin-polarised): from 48 s (12 k-points, bands at 10 k-points) to 84 s (72 k-points, bands at 51 k-points) on 16 vCPUs (Intel Xeon), summing to 3.4 min.", "Our DFT code, r²SCAN+U+rVV10+SOC single point with band energies (30 atoms, 12 k-points, bands at 10 k-points): 23 s on 16 vCPUs (AMD EPYC).", "Together these used 95 vCPU-minutes."]}}